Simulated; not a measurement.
{"formula": "WMoO6", "space_group": "P2_1/c", "property": "band gap under pressure", "method": {"name": "r²SCAN, from cells of slightly less and more volume with the shape and atoms relaxed, at 0 K", "program": "dft", "known_error": "In our tests of r²SCAN on nine mostly stiff crystals without moments, the gap's dE/d ln V was on average 1.0 eV from the measured one and its dE/dP 7 meV per GPa, though a soft crystal's error per GPa can be many times that."}, "notes": ["The slopes leave out spin–orbit coupling, which can change them."], "structure": {"cell": {"a": 5.208, "b": 5.319, "c": 9.074, "beta": 125.02}, "sites": [["W", "2a", 0, 0, 0], ["Mo", "2d", 0.5, 0, 0.5], ["O", "4e", 0.1781, 0.2167, 0.4626], ["O", "4e", 0.2476, 0.7171, 0.4626], ["O", "4e", 0.3247, 0.0095, 0.2503]], "relaxed_in": "r²SCAN", "starting_structure": "a calculated one from the Materials Project"}, "values": {"gap_slope_with_pressure_meV_per_GPa": 146, "gap_slope_with_log_volume_eV": -6.6, "least_direct_gap_slope_with_log_volume_eV": -7.24, "hydrostatic_bulk_modulus_GPa": 45.2}, "ground_state": {"method": "r²SCAN", "program": "dft", "energy_above_hull_meV_per_atom": 75, "band_gap_eV": 0.93, "band_gap_with_spin_orbit_eV": 0.88, "magnetic_order": "none"}, "notes_on_the_results": {"notes": ["With 2% less and more volume (steps of 0.02 in ln V), and the shape and atoms relaxed, the pressure changes by +0.94 and −0.87 GPa, which is a bulk modulus of 45.2 GPa. Each 1% of volume changes a by 0.48%, b by 0.22% and c by 0.36%, and the angles too.", "The r²SCAN gap changes by +126 meV when squeezed and by −138 meV when stretched, so dE/d ln V is −6.60 eV and dE/dP is 145.8 meV per GPa.", "The least direct gap changes by +140 meV when squeezed and by −150 meV when stretched, so its dE/d ln V is −7.24 eV and its dE/dP is 160.1 meV per GPa.", "The remaining notes are on the crystal's structure and ground state.", "Another structure of this formula, one from our own calculations in space group Pmn2_1, lies 72 meV per atom below the crystal.", "At its size, the gap in r²SCAN is typically 20 to 40% too narrow, by our tests, and can be under half the real one."]}, "run_times": {"this_property": ["r²SCAN relaxation in a fixed cell, 9 runs (16 atoms, 200 k-points): from 12 s (2 steps) to 20 s (4 steps) on 16 vCPUs, summing to 2.5 min.", "r²SCAN single point with band energies, 3 runs (16 atoms, bands at 54 k-points): from 8 s to 9 s (both of those: 120 k-points) on 16 vCPUs (AMD EPYC), summing to 26 s.", "Together these used 47 vCPU-minutes."]}}